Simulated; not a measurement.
{"formula": "TaMnGa", "space_group": "Imma", "property": "electric field gradients and quadrupole couplings", "method": {"name": "r²SCAN", "program": "dft", "known_error": "In our tests on 74 crystals, none a known magnet or with a U, 83 quadrupole couplings lay typically 10% from the measured ones, but small ones can be far off, and in four salts with nearly degenerate d orbitals Fe's Mössbauer splittings were mostly 1.6 to 3 times too large."}, "notes": ["The gradients are for atoms at rest. Vzz is the tensor's principal value of largest size. A coupling is the size of eQVzz/h, for the isotope's tabulated quadrupole moment Q (Stone, IAEA, INDC(NDS)-0833, 2021).", "Spin–orbit coupling is left out, which can move the gradients at and beside Ta. In our tests it moved some heavy elements' by next to nothing, and Bi's in Bi₂Se₃ by over half.", "The gradients are those of the magnetic state, whose order, uneven filling of the orbitals or slight distortion can give a site a gradient or an asymmetry that the structure's symmetry forbids. Where it makes a site's atoms differ, the largest is given. An NQR line leaves out the hyperfine field of that order, which would split it.", "The remaining notes are on the crystal's structure and ground state.", "r²SCAN can give a metal moments that are too large, or that the real one lacks, and can choose the wrong order.", "r²SCAN's large moments on Mn made several metals' volumes over 5% too large in our tests."], "caution": "Some of these results are doubtful; see the notes after them.", "values": {"sites": {"Ta": {"Vzz_1e21_V_per_m2": 3.55, "asymmetry": 0.85, "isotope": "181Ta", "quadrupole_coupling_size_MHz": 272, "highest_NQR_line_MHz": 53.9}, "Mn": {"Vzz_1e21_V_per_m2": 1.93, "asymmetry": 0.28, "isotope": "55Mn", "quadrupole_coupling_size_MHz": 15.4, "highest_NQR_line_MHz": 4.54}, "Ga": {"Vzz_1e21_V_per_m2": 5.02, "asymmetry": 0.79, "Vzz_axis": "at 70° to its shortest bond (to Mn)", "isotope": "69Ga", "quadrupole_coupling_size_MHz": 20.8, "highest_NQR_line_MHz": 11.4}}}, "structure": {"cell": {"a": 4.925, "b": 5.103, "c": 7.098}, "sites": [["Ta", "4e", 0, 0.25, 0.6299], ["Mn", "4c", 0.25, 0.25, 0.25], ["Ga", "4a", 0, 0, 0]], "relaxed_in": "r²SCAN", "starting_structure": "a calculated one from the Alexandria database"}, "ground_state": {"method": "r²SCAN", "program": "dft", "energy_above_hull_meV_per_atom": 17, "magnetic_order": "antiferromagnetic"}, "notes_on_the_results": {"notes": ["By Löwdin's projections, Ga's p orbital along the axis of Vzz holds 0.78 electrons, and the two across it 0.98 each on average. These counts move charge from anions to cations, so they compare only between sites with like neighbours, and to about 0.03 electron. In our tests such counts followed large changes of a gradient, but not always those of about 10%.", "At Ta and Mn, a coarser mesh of k-points may change the gradient by up to a quarter, or by 0.04 × 10²¹ V/m² where it is small.", "Where the asymmetry is near 1, Vzz's sign and axis say little."]}, "run_times": {"this_property": ["r²SCAN single point with electric field gradients, 2 runs (12 atoms, spin-polarised): 15 s (490 k-points) and 33 s (1,080 k-points) on 16 vCPUs (AMD EPYC).", "r²SCAN single point (12 atoms, 490 k-points, spin-polarised): 24 s on 16 vCPUs (AMD EPYC).", "Together these used 19 vCPU-minutes."]}}